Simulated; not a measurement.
{"formula": "LaCoB", "space_group": "P4/nmm", "property": "a calculation that gave no result", "of": {"calculation": "magnetocrystalline anisotropy", "settings": {"functional": "r2SCAN", "self-consistent": false}}, "method": {"name": "magnetocrystalline anisotropy, for the crystal as relaxed in r²SCAN+rVV10", "program": "dft"}, "caution": "The crystal's structure or ground state is in some doubt; see the notes after the results.", "structure": {"origin_choice": 2, "cell": {"a": 3.573, "c": 8.345}, "sites": [["La", "2c", 0.25, 0.25, 0.2887], ["Co", "2a", 0.75, 0.25, 0], ["B", "2c", 0.25, 0.25, 0.8926]], "relaxed_in": "r²SCAN+rVV10", "starting_structure": "a calculated one, made by putting other elements into a structure from the Materials Project or the Crystallography Open Database and relaxing it with the learned potential PET-OMat"}, "ground_state": {"method": "r²SCAN+rVV10", "program": "dft", "energy_above_hull_meV_per_atom": 0, "magnetic_order": "ferromagnetic", "kind_of_order_is_decided_in_this_method": false}, "notes_on_the_results": {"notes": ["The anisotropy is not settled, since the spins' response to spin–orbit coupling could not be solved.", "The remaining notes are on the crystal's structure and ground state.", "DFT often gives a metal weak moments that the real one lacks, so this one's may not be real."]}, "run_times": {"this_calculation": ["r²SCAN single point with force-theorem magnetic anisotropy, stopped by an error, 2 runs (6 atoms, 432 k-points, spin-polarised): 29 to 42 s each on 16 vCPUs (AMD EPYC)."]}}